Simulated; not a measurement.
{"series": "X–H + H′₂ → X–H′ + HH′ (X is the site's own atom), at the dangling bond that H102 leaves in a stack of HfO₂/SiO₂ on Si(001), and in stacks of the same bonding, by the channel's share of Ge", "what_changes": "the channel's share of Ge", "about": "These values are gathered from the members' own records, and the series may have further members that aren't given here. A pair of members is compared in the methods that have both. The methods disagree on it if two put it in opposite orders, each by more than any stated margin, and it's otherwise too close to tell if one is within that margin. Signs are counted likewise. A percentage is null where the mean size is within the margin. Agreement between methods doesn't show that they're right.", "quantities": [{"quantity": "the barrier from the start, in eV", "methods_and_checks": ["Plane-wave PAW DFT, with waves that fade out about a cutoff of 510 eV and end at 561, the one k-point (¼, ¼, ¼) and 0.01 eV of Gaussian smearing. A learned potential proposed each route, and r²SCAN and HSE06 each relaxed its ends and its elastic band, unless a member's note says otherwise. The other hybrids are single points on HSE06's path, and the other functionals on r²SCAN's. Each member has its own lowest route, so the partner atoms can differ, as well as what the series changes. A route has a start and an end. Each is this route's own local minimum, with the reactants or the products side by side, and their lowest form can lie well under it. Against 10 measured activation energies of H₂'s reaction with dangling bonds and of the H's loss, with zero-point terms, HSE06 was 0.35 eV off on average (16% of their size). That missed our marks, but beat predicting no change between like cases. The others' mean misses were: HISS 0.36 eV (17%), r²SCAN 0.39 eV (18%). At the Si and Ge of a channel, its barriers counted from H₂ in the gas were on average 0.33 eV too low (21%), and its energies to free an H atom 0.48 eV too high (18%). Some of the measured barriers count from H₂ dissolved in the oxide, which could move that first error by 0.1 eV (6%) either way. Those are all in Si, SiGe, SiC or SiO₂, and no other material's, passivant's or step's energy was checked."], "members": [{"member": "0%: a dangling bond on Si, backed by two Si and one O, with Si", "note": "In HSE06 the path passes a well of at least 0.76 eV, so it is more than one step, and only one of its tops was climbed. In r²SCAN the path passes a well of at least 0.52 eV, so it is more than one step, and only one of its tops was climbed.", "HSE06": 1.81, "HISS": 1.97, "r²SCAN": 1.77, "r²SCAN+rVV10": 1.76, "RPBE": 1.69}, {"member": "25%: a dangling bond on Si, backed by one Ge, one O and one Si, with Si₀.₇₅Ge₀.₂₅", "note": "In HSE06 the program warned that an end may lie above its minimum, which would make the barrier from it too low. In HSE06 the path passes a well of at least 1.05 eV, so it is more than one step, and only one of its tops was climbed. In r²SCAN the path passes a well of at least 0.77 eV, so it is more than one step, and only one of its tops was climbed.", "HSE06": 1.85, "HISS": 2.01, "r²SCAN": 1.81, "r²SCAN+rVV10": 1.8, "RPBE": 1.73}], "agreement": {"margin": 0.05, "all methods": {"on_each_member's_sign": {"agree": 2, "disagree": 0}, "on_each_pair's_order": {"agree": 0, "disagree": 0, "too_close_to_tell": 1}}, "HISS against HSE06": {"on_each_member's_sign": {"agree": 2, "disagree": 0}, "on_each_pair's_order": {"agree": 0, "disagree": 0, "too_close_to_tell": 1}, "mean_difference": 0.16, "mean_absolute_difference_as_percent_of_the_mean_size": 8.7, "mean_absolute_difference_in_changes_between_members_as_percent_of_their_mean_size": null}, "r²SCAN against HSE06": {"on_each_member's_sign": {"agree": 2, "disagree": 0}, "on_each_pair's_order": {"agree": 0, "disagree": 0, "too_close_to_tell": 1}, "mean_difference": -0.04, "mean_absolute_difference_as_percent_of_the_mean_size": 2.2, "mean_absolute_difference_in_changes_between_members_as_percent_of_their_mean_size": null}, "r²SCAN+rVV10 against HSE06": {"on_each_member's_sign": {"agree": 2, "disagree": 0}, "on_each_pair's_order": {"agree": 0, "disagree": 0, "too_close_to_tell": 1}, "mean_difference": -0.05, "mean_absolute_difference_as_percent_of_the_mean_size": 2.7, "mean_absolute_difference_in_changes_between_members_as_percent_of_their_mean_size": null}, "RPBE against HSE06": {"on_each_member's_sign": {"agree": 2, "disagree": 0}, "on_each_pair's_order": {"agree": 0, "disagree": 0, "too_close_to_tell": 1}, "mean_difference": -0.12, "mean_absolute_difference_as_percent_of_the_mean_size": 6.6, "mean_absolute_difference_in_changes_between_members_as_percent_of_their_mean_size": null}}}, {"quantity": "the reverse barrier, in eV", "methods_and_checks": ["Plane-wave PAW DFT, with waves that fade out about a cutoff of 510 eV and end at 561, the one k-point (¼, ¼, ¼) and 0.01 eV of Gaussian smearing. A learned potential proposed each route, and r²SCAN and HSE06 each relaxed its ends and its elastic band, unless a member's note says otherwise. The other hybrids are single points on HSE06's path, and the other functionals on r²SCAN's. Each member has its own lowest route, so the partner atoms can differ, as well as what the series changes. A route has a start and an end. Each is this route's own local minimum, with the reactants or the products side by side, and their lowest form can lie well under it. Against 10 measured activation energies of H₂'s reaction with dangling bonds and of the H's loss, with zero-point terms, HSE06 was 0.35 eV off on average (16% of their size). That missed our marks, but beat predicting no change between like cases. The others' mean misses were: HISS 0.36 eV (17%), r²SCAN 0.39 eV (18%). At the Si and Ge of a channel, its barriers counted from H₂ in the gas were on average 0.33 eV too low (21%), and its energies to free an H atom 0.48 eV too high (18%). Some of the measured barriers count from H₂ dissolved in the oxide, which could move that first error by 0.1 eV (6%) either way. Those are all in Si, SiGe, SiC or SiO₂, and no other material's, passivant's or step's energy was checked."], "members": [{"member": "0%: a dangling bond on Si, backed by two Si and one O, with Si", "note": "In HSE06 the path passes a well of at least 0.76 eV, so it is more than one step, and only one of its tops was climbed. In r²SCAN the path passes a well of at least 0.52 eV, so it is more than one step, and only one of its tops was climbed.", "HSE06": 2.23, "HISS": 2.4, "r²SCAN": 2.26, "r²SCAN+rVV10": 2.25, "RPBE": 2.21}, {"member": "25%: a dangling bond on Si, backed by one Ge, one O and one Si, with Si₀.₇₅Ge₀.₂₅", "note": "In HSE06 the program warned that an end may lie above its minimum, which would make the barrier from it too low. In HSE06 the path passes a well of at least 1.05 eV, so it is more than one step, and only one of its tops was climbed. In r²SCAN the path passes a well of at least 0.77 eV, so it is more than one step, and only one of its tops was climbed.", "HSE06": 2.09, "HISS": 2.27, "r²SCAN": 2.14, "r²SCAN+rVV10": 2.15, "RPBE": 2.02}], "agreement": {"margin": 0.05, "all methods": {"on_each_member's_sign": {"agree": 2, "disagree": 0}, "on_each_pair's_order": {"agree": 1, "disagree": 0}}, "HISS against HSE06": {"on_each_member's_sign": {"agree": 2, "disagree": 0}, "on_each_pair's_order": {"agree": 1, "disagree": 0}, "mean_difference": 0.175, "mean_absolute_difference_as_percent_of_the_mean_size": 8.1, "mean_absolute_difference_in_changes_between_members_as_percent_of_their_mean_size": 7.1}, "r²SCAN against HSE06": {"on_each_member's_sign": {"agree": 2, "disagree": 0}, "on_each_pair's_order": {"agree": 1, "disagree": 0}, "mean_difference": 0.04, "mean_absolute_difference_as_percent_of_the_mean_size": 1.9, "mean_absolute_difference_in_changes_between_members_as_percent_of_their_mean_size": 14.3}, "r²SCAN+rVV10 against HSE06": {"on_each_member's_sign": {"agree": 2, "disagree": 0}, "on_each_pair's_order": {"agree": 1, "disagree": 0}, "mean_difference": 0.04, "mean_absolute_difference_as_percent_of_the_mean_size": 1.9, "mean_absolute_difference_in_changes_between_members_as_percent_of_their_mean_size": 28.6}, "RPBE against HSE06": {"on_each_member's_sign": {"agree": 2, "disagree": 0}, "on_each_pair's_order": {"agree": 1, "disagree": 0}, "mean_difference": -0.045, "mean_absolute_difference_as_percent_of_the_mean_size": 2.1, "mean_absolute_difference_in_changes_between_members_as_percent_of_their_mean_size": 35.7}}}, {"quantity": "the reaction energy, in eV", "methods_and_checks": ["Plane-wave PAW DFT, with waves that fade out about a cutoff of 510 eV and end at 561, the one k-point (¼, ¼, ¼) and 0.01 eV of Gaussian smearing. A learned potential proposed each route, and r²SCAN and HSE06 each relaxed its ends and its elastic band, unless a member's note says otherwise. The other hybrids are single points on HSE06's path, and the other functionals on r²SCAN's. Each member has its own lowest route, so the partner atoms can differ, as well as what the series changes. A route has a start and an end. Each is this route's own local minimum, with the reactants or the products side by side, and their lowest form can lie well under it. Against 10 measured activation energies of H₂'s reaction with dangling bonds and of the H's loss, with zero-point terms, HSE06 was 0.35 eV off on average (16% of their size). That missed our marks, but beat predicting no change between like cases. The others' mean misses were: HISS 0.36 eV (17%), r²SCAN 0.39 eV (18%). At the Si and Ge of a channel, its barriers counted from H₂ in the gas were on average 0.33 eV too low (21%), and its energies to free an H atom 0.48 eV too high (18%). Some of the measured barriers count from H₂ dissolved in the oxide, which could move that first error by 0.1 eV (6%) either way. Those are all in Si, SiGe, SiC or SiO₂, and no other material's, passivant's or step's energy was checked."], "members": [{"member": "0%: a dangling bond on Si, backed by two Si and one O, with Si", "note": "In HSE06 the path passes a well of at least 0.76 eV, so it is more than one step, and only one of its tops was climbed. In r²SCAN the path passes a well of at least 0.52 eV, so it is more than one step, and only one of its tops was climbed.", "HSE06": -0.42, "HISS": -0.42, "r²SCAN": -0.48, "r²SCAN+rVV10": -0.49, "RPBE": -0.52}, {"member": "25%: a dangling bond on Si, backed by one Ge, one O and one Si, with Si₀.₇₅Ge₀.₂₅", "note": "In HSE06 the program warned that an end may lie above its minimum, which would make the barrier from it too low. In HSE06 the path passes a well of at least 1.05 eV, so it is more than one step, and only one of its tops was climbed. In r²SCAN the path passes a well of at least 0.77 eV, so it is more than one step, and only one of its tops was climbed.", "HSE06": -0.25, "HISS": -0.26, "r²SCAN": -0.34, "r²SCAN+rVV10": -0.35, "RPBE": -0.29}], "agreement": {"margin": 0.05, "all methods": {"on_each_member's_sign": {"agree": 2, "disagree": 0}, "on_each_pair's_order": {"agree": 1, "disagree": 0}}, "HISS against HSE06": {"on_each_member's_sign": {"agree": 2, "disagree": 0}, "on_each_pair's_order": {"agree": 1, "disagree": 0}, "mean_difference": -0.005, "mean_absolute_difference_as_percent_of_the_mean_size": 1.5, "mean_absolute_difference_in_changes_between_members_as_percent_of_their_mean_size": 5.9}, "r²SCAN against HSE06": {"on_each_member's_sign": {"agree": 2, "disagree": 0}, "on_each_pair's_order": {"agree": 1, "disagree": 0}, "mean_difference": -0.075, "mean_absolute_difference_as_percent_of_the_mean_size": 22.4, "mean_absolute_difference_in_changes_between_members_as_percent_of_their_mean_size": 17.6}, "r²SCAN+rVV10 against HSE06": {"on_each_member's_sign": {"agree": 2, "disagree": 0}, "on_each_pair's_order": {"agree": 1, "disagree": 0}, "mean_difference": -0.085, "mean_absolute_difference_as_percent_of_the_mean_size": 25.4, "mean_absolute_difference_in_changes_between_members_as_percent_of_their_mean_size": 17.6}, "RPBE against HSE06": {"on_each_member's_sign": {"agree": 2, "disagree": 0}, "on_each_pair's_order": {"agree": 1, "disagree": 0}, "mean_difference": -0.07, "mean_absolute_difference_as_percent_of_the_mean_size": 20.9, "mean_absolute_difference_in_changes_between_members_as_percent_of_their_mean_size": 35.3}}}, {"quantity": "the top's height over the separated reactants, with the site neutral, any molecule in the gas and any carrier at the band edge of the material that each member names, in eV", "methods_and_checks": ["Plane-wave PAW DFT, with waves that fade out about a cutoff of 510 eV and end at 561, the one k-point (¼, ¼, ¼) and 0.01 eV of Gaussian smearing. A learned potential proposed each route, and r²SCAN and HSE06 each relaxed its ends and its elastic band, unless a member's note says otherwise. The other hybrids are single points on HSE06's path, and the other functionals on r²SCAN's. Each member has its own lowest route, so the partner atoms can differ, as well as what the series changes. A route has a start and an end. Each is this route's own local minimum, with the reactants or the products side by side, and their lowest form can lie well under it. Against 10 measured activation energies of H₂'s reaction with dangling bonds and of the H's loss, with zero-point terms, HSE06 was 0.35 eV off on average (16% of their size). That missed our marks, but beat predicting no change between like cases. The others' mean misses were: HISS 0.36 eV (17%), r²SCAN 0.39 eV (18%). At the Si and Ge of a channel, its barriers counted from H₂ in the gas were on average 0.33 eV too low (21%), and its energies to free an H atom 0.48 eV too high (18%). Some of the measured barriers count from H₂ dissolved in the oxide, which could move that first error by 0.1 eV (6%) either way. Those are all in Si, SiGe, SiC or SiO₂, and no other material's, passivant's or step's energy was checked."], "members": [{"member": "0%: a dangling bond on Si, backed by two Si and one O, with Si", "note": "In HSE06 the path passes a well of at least 0.76 eV, so it is more than one step, and only one of its tops was climbed. In r²SCAN the path passes a well of at least 0.52 eV, so it is more than one step, and only one of its tops was climbed.", "HSE06": 2.37, "HISS": 2.51, "r²SCAN": 2.35, "r²SCAN+rVV10": 2.25, "RPBE": 2.55}, {"member": "25%: a dangling bond on Si, backed by one Ge, one O and one Si, with Si₀.₇₅Ge₀.₂₅", "note": "In HSE06 the program warned that an end may lie above its minimum, which would make the barrier from it too low. In HSE06 the path passes a well of at least 1.05 eV, so it is more than one step, and only one of its tops was climbed. In r²SCAN the path passes a well of at least 0.77 eV, so it is more than one step, and only one of its tops was climbed.", "HSE06": 2.4, "HISS": 2.54, "r²SCAN": 2.37, "r²SCAN+rVV10": 2.27, "RPBE": 2.58}], "agreement": {"margin": 0.05, "all methods": {"on_each_member's_sign": {"agree": 2, "disagree": 0}, "on_each_pair's_order": {"agree": 0, "disagree": 0, "too_close_to_tell": 1}}, "HISS against HSE06": {"on_each_member's_sign": {"agree": 2, "disagree": 0}, "on_each_pair's_order": {"agree": 0, "disagree": 0, "too_close_to_tell": 1}, "mean_difference": 0.14, "mean_absolute_difference_as_percent_of_the_mean_size": 5.9, "mean_absolute_difference_in_changes_between_members_as_percent_of_their_mean_size": null}, "r²SCAN against HSE06": {"on_each_member's_sign": {"agree": 2, "disagree": 0}, "on_each_pair's_order": {"agree": 0, "disagree": 0, "too_close_to_tell": 1}, "mean_difference": -0.025, "mean_absolute_difference_as_percent_of_the_mean_size": 1.0, "mean_absolute_difference_in_changes_between_members_as_percent_of_their_mean_size": null}, "r²SCAN+rVV10 against HSE06": {"on_each_member's_sign": {"agree": 2, "disagree": 0}, "on_each_pair's_order": {"agree": 0, "disagree": 0, "too_close_to_tell": 1}, "mean_difference": -0.125, "mean_absolute_difference_as_percent_of_the_mean_size": 5.2, "mean_absolute_difference_in_changes_between_members_as_percent_of_their_mean_size": null}, "RPBE against HSE06": {"on_each_member's_sign": {"agree": 2, "disagree": 0}, "on_each_pair's_order": {"agree": 0, "disagree": 0, "too_close_to_tell": 1}, "mean_difference": 0.18, "mean_absolute_difference_as_percent_of_the_mean_size": 7.5, "mean_absolute_difference_in_changes_between_members_as_percent_of_their_mean_size": null}}}]}